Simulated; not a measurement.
{"formula": "MgGaAlS4", "space_group": "I-4", "property": "elastic stiffness", "method": {"name": "r²SCAN, from the stresses under strains of about 1% with the atoms relaxed, at 0 K", "program": "dft", "known_error": "In our tests of r²SCAN on semiconductors and insulators without moments, the bulk modulus was typically 6% from the measured one (167 crystals), and the shear modulus 4%, mostly too high (57)."}, "notes": ["The constants are the independent ones, in Voigt's notation, with x along a and y in the plane of a and b.", "The first three moduli are a polycrystal's, as Hill's means of Reuss's and Voigt's bounds, and they give the sound speeds and the Debye temperature. The hydrostatic bulk modulus is a single crystal's, in the limit of zero pressure. The minimum conductivity is Cahill's estimate of what vibrations alone would carry in the same solid fully disordered, at high temperature, and isn't the crystal's.", "An elastically stable crystal can still have unstable vibrations.", "The remaining notes are on the crystal's structure and ground state.", "The gap in r²SCAN is typically 20 to 30% too narrow, by our tests."], "structure": {"cell": {"a": 5.52, "c": 10.179}, "sites": [["Mg", "2a", 0, 0, 0], ["Ga", "2b", 0, 0, 0.5], ["Al", "2c", 0, 0.5, 0.25], ["S", "8g", 0.2314, 0.242, 0.3676]], "relaxed_in": "r²SCAN", "starting_structure": "a calculated one, made by putting other elements into a structure from the Materials Project or the Crystallography Open Database and relaxing it with the learned potential PET-OMat"}, "values": {"bulk_modulus_GPa": 44.6, "shear_modulus_GPa": 24.2, "young_modulus_GPa": 61.5, "poisson_ratio": 0.27, "elastically_stable": true, "elastic_constants_GPa": {"C11": 64.7, "C12": 28.9, "C13": 38.1, "C33": 62.0, "C44": 37.7, "C66": 31.1, "C16": -2.5}, "density_g_per_cm3": 2.67, "hydrostatic_bulk_modulus_GPa": 44.5, "bulk_modulus_bounds_GPa": [44.5, 44.6], "shear_modulus_bounds_GPa": [21.4, 27.1], "universal_anisotropy_index": 1.3, "bulk_over_shear_modulus": 1.84, "young_moduli_along_x_y_z_GPa": [40.3, 40.3, 31.0], "linear_compressibilities_along_x_y_z_per_TPa": [8.24, 8.24, 6.0], "longitudinal_sound_speed_km_per_s": 5.37, "transverse_sound_speed_km_per_s": 3.01, "mean_sound_speed_km_per_s": 3.35, "debye_temperature_K": 355, "minimum_lattice_thermal_conductivity_W_per_m_K": 0.8}, "ground_state": {"method": "r²SCAN", "program": "dft", "energy_above_hull_meV_per_atom": 8, "magnetic_order": "none"}, "run_times": {"this_property": ["r²SCAN relaxation in a fixed cell for the elastic constants, 3 runs (7 atoms, 128 k-points): from 12 s (2 steps) to 59 s (5 steps) on 4 vCPUs, summing to 2.0 min.", "r²SCAN relaxation in a fixed cell for the elastic constants, 2 runs (7 atoms, 128 k-points, 5 steps): 10 to 16 s each on 16 vCPUs.", "Together these used 15 vCPU-minutes."]}}